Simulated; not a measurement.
{"formula": "Fe4AuAl5", "space_group": "P4/mmm", "property": "Bader charges", "method": {"name": "r²SCAN, with Bader's analysis of the density", "program": "our DFT code", "known_error": "In our tests on over 100 crystals, our DFT code's and VASP's mean charges of an element differed by 0.01 e in the median, and by about 0.3 e at most, in perchlorates, where our DFT code's match a calculation with all the electrons."}, "notes": ["Sites are numbered by element in the order of the structure's list, and are given only where an element's atoms differ by 0.05 e or more.", "A Bader charge is not an oxidation state: in a salt it's usually smaller, and in an alloy it also counts how the atoms share the space.", "Our own script averages the atoms' charges, and gives any maximum of the density on a bond between two like atoms of a non-metal or metalloid to those atoms.", "Electrons between the atoms, as in an electride, count as an atom's unless the density has a maximum there.", "The values leave out spin–orbit coupling.", "The remaining notes are on the crystal's structure and ground state.", "r²SCAN puts the magnetic metals Cr, Fe and Co too low in energy beside many of their compounds, so one that has been made can seem unstable, most of all where that element is among its competing phases.", "r²SCAN can give a metal moments that are too large, or that the real one lacks, and can choose the wrong order."], "structure": {"cell": {"a": 3, "c": 14.44}, "sites": [["Fe", "2g", 0, 0, 0.2119], ["Fe", "2g", 0, 0, 0.4095], ["Au", "1a", 0, 0, 0], ["Al", "1d", 0.5, 0.5, 0.5], ["Al", "2h", 0.5, 0.5, 0.1211], ["Al", "2h", 0.5, 0.5, 0.3075]], "relaxed_in": "r²SCAN", "starting_structure": "a calculated one from the Alexandria database"}, "values": {"mean_charges_e": {"Fe": -1.63, "Au": -1.61, "Al": 1.62}, "charges_of_unlike_sites_e": {"Fe1": -1.8, "Fe2": -1.46, "Al1": 1.67, "Al2": 1.69, "Al3": 1.53}, "mean_basin_volumes_Å3": {"Fe": 18.0, "Au": 23.3, "Al": 6.9}}, "ground_state": {"method": "r²SCAN", "program": "our DFT code", "energy_above_hull_meV_per_atom": 87, "magnetic_order": "antiferromagnetic"}, "run_times": {"this_property": ["Our DFT code, r²SCAN single point with Bader charges (20 atoms, 392 k-points, spin-polarised): 47 s on 16 vCPUs (AMD EPYC)."]}}